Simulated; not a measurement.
{"formula": "Zr6RuSb2", "space_group": "P-62m", "property": "Bader charges", "method": {"name": "r²SCAN, with Bader's analysis of the density", "program": "our DFT code", "known_error": "In our tests on over 100 crystals, our DFT code's and VASP's mean charges of an element differed by 0.01 e in the median, and by about 0.3 e at most, in perchlorates, where our DFT code's match a calculation with all the electrons."}, "notes": ["Sites are numbered by element in the order of the structure's list, and are given only where an element's atoms differ by 0.05 e or more.", "A Bader charge is not an oxidation state: in a salt it's usually smaller, and in an alloy it also counts how the atoms share the space.", "Our own script averages the atoms' charges, and gives any maximum of the density on a bond between two like atoms of a non-metal or metalloid to those atoms.", "Electrons between the atoms, as in an electride, count as an atom's unless the density has a maximum there.", "The values leave out spin–orbit coupling."], "values": {"mean_charges_e": {"Zr": 1.04, "Ru": -2.53, "Sb": -1.85}, "charges_of_unlike_sites_e": {"Zr1": 1.0, "Zr2": 1.07}, "mean_basin_volumes_Å3": {"Zr": 17.8, "Ru": 27.2, "Sb": 30.9}}, "structure": {"cell": {"a": 7.874, "c": 3.649}, "sites": [["Zr", "3f", 0.4045, 0, 0], ["Zr", "3g", 0.7533, 0, 0.5], ["Ru", "1a", 0, 0, 0], ["Sb", "2d", "1/3", "2/3", 0.5]], "relaxed_in": "r²SCAN", "starting_structure": "a calculated one, made by putting other elements into a structure from the Materials Project or the Crystallography Open Database and relaxing it with the learned potential PET-OMat"}, "ground_state": {"method": "r²SCAN", "program": "our DFT code", "energy_above_hull_meV_per_atom": 7, "magnetic_order": "none"}, "run_times": {"this_property": ["Our DFT code, r²SCAN single point with Bader charges (9 atoms, 686 k-points): 49 s on 4 vCPUs (AMD EPYC)."]}}